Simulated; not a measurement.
{"formula": "AgGaO2", "space_group": "R-3m", "property": "the elastic constants, and the bulk, shear and Young's moduli", "method": {"name": "small strains, starting from the crystal as relaxed in r²SCAN", "program": "our DFT code", "run_in": "r²SCAN", "as_run": ["Our DFT code strained the relaxed crystal, in r²SCAN."], "in_general": "The cell is strained slightly along each independent direction, its atoms are relaxed, and the elastic constants are read from the stresses, in the ground state's own method and magnetic order. The moduli are Hill's means for a dense polycrystal at 0 K. They say how a perfect crystal gives at first, and nothing of when it yields or breaks. Our DFT code, VASP or ABINIT gives the forces and stresses, and our own scripts fit the constants to them. Outside our DFT code they also relax the atoms, and they correct VASP's stress for its cutoff."}, "notes": ["Our DFT code strained the relaxed crystal, in r²SCAN."], "caution": "Some of these results are doubtful; see the notes after them.", "values": {"bulk_modulus_in_GPa": 160, "shear_modulus_in_GPa": 49, "Young's_modulus_in_GPa": 133}, "structure": {"cell": {"a": 2.984, "c": 18.626}, "sites": [["Ag", "3a", 0, 0, 0], ["Ga", "3b", 0, 0, 0.5], ["O", "6c", 0, 0, 0.1128]], "relaxed_in": "r²SCAN", "starting_structure": "a calculated one from the Open Quantum Materials Database"}, "notes_on_the_results": {"notes": ["Elastic constants in GPa (atoms relaxed under strains of about 1%, x along a and y in the plane of a and b): C₁₁ = 259, C₁₂ = 94.6, C₁₃ = 79.6, C₃₃ = 449, C₄₄ = 13.9, C₁₄ = 2.5.", "A polycrystal, by Hill's mean: bulk modulus 160 GPa, shear modulus 49.0 GPa, Young's modulus 133 GPa, Poisson's ratio 0.36. The crystal is so anisotropic that the mean is only a rough guide, since Reuss's and Voigt's bounds put the shear modulus between 28.4 and 69.5 GPa."]}, "run_times": {"this_calculation": ["Our DFT code, r²SCAN relaxation in a fixed cell for the elastic constants, 2 runs (4 atoms, 400 k-points, 3 steps): 4 to 6 s each on 16 vCPUs.", "Our DFT code, r²SCAN relaxation in a fixed cell for the elastic constants (4 atoms, 400 k-points, 3 steps): 3 s on one H100 GPU.", "Our DFT code, r²SCAN relaxation in a fixed cell for the elastic constants (4 atoms, 400 k-points, 3 steps): 11 s on 4 vCPUs (Intel Xeon Platinum 8488C).", "Together these used 3.4 vCPU-minutes and 3 s of an H100."]}}